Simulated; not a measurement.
{"formula": "Rb2NaLuCl6", "space_group": "Fm-3m", "property": "orbital make-up of the electronic states", "method": {"name": "r²SCAN+rVV10, with Löwdin's projections of the states", "program": "our DFT code", "known_error": "In our tests on 61 crystals, our DFT code and VASP agreed within 0.05 eV on a centre and 1 point on a share nine times in ten, but another choice of orbitals often changes a share by 10 to 60% of itself, and typically moves a centre by 0.1 eV, or by 0.3 for an early metal's d and 0.7 for a metal's p."}, "notes": ["Our DFT code projects the states on free atoms' orbitals, made orthogonal by Löwdin's method, and our own script averages over energy, so counts and shares are approximate.", "A shell's centre is the mean energy of the middle 80% of its filled states, over all its element's atoms, and its marks are the means around their 10% and 90% points. Its count includes its share of the bonds, so a formally empty shell has one too.", "Energies are from the valence-band top, and states are counted down to −12 eV, or −17 for Rb 4p, Lu 5d and Cl 3p. A shell may have gaps between its marks, so its centre is a mean and needn't be a level. Weight in a distant band can pull a mark far out, and the centre too.", "The shares of the highest filled and the lowest empty state are means over any states that are degenerate with them. Those within 0.3 eV can differ, since a flatter band nearby can outweigh that state.", "The rest of the states lies in shells that aren't named, such as most elements' outer s, or in no orbital, as between the atoms. At the lowest empty state it is so large that the named shells are a poor description. Most metals' empty p shells aren't projected on, so their neighbours' counts and shares take in part of that weight.", "The d shell of Lu is wide enough to take in part of the neighbours' states, so its weight in the filled states can be too high.", "r²SCAN puts Lu's filled 4f levels too high, so their centre is too shallow.", "These states are calculated without spin–orbit coupling, which would split Lu 4f and Rb 4p.", "The remaining notes are on the crystal's structure and ground state.", "The gap of a halide in r²SCAN+rVV10 is typically 25 to 35% too narrow, by our tests."], "values": {"filled_shells": {"Rb 4p": {"electrons_per_atom": 6.0, "centre_eV": -8.67, "lower_mark_eV": -8.7, "upper_mark_eV": -8.6}, "Lu 5d": {"electrons_per_atom": 1.8, "centre_eV": null, "lower_mark_eV": null, "upper_mark_eV": -1.4}, "Lu 4f": {"electrons_per_atom": 14.0, "centre_eV": -2.34, "lower_mark_eV": -2.4, "upper_mark_eV": -2.1}, "Cl 3p": {"electrons_per_atom": 5.6, "centre_eV": -1.13, "lower_mark_eV": -2.2, "upper_mark_eV": -0.3}}, "shares_within_0.3_eV_of_the_valence_band_top_percent": {"Cl 3p": 98, "Lu 4f": 1, "the rest": 1}, "shares_within_0.3_eV_of_the_conduction_band_bottom_percent": {"Lu 5d": 67, "Cl 3p": 9, "the rest": 24}, "shares_of_the_highest_filled_state_percent": {"Cl 3p": 100}, "shares_of_the_lowest_empty_state_percent": {"the rest": 100}}, "structure": {"cell": {"a": 10.439}, "sites": [["Rb", "8c", 0.25, 0.25, 0.25], ["Na", "4a", 0, 0, 0], ["Lu", "4b", 0.5, 0.5, 0.5], ["Cl", "24e", 0.2551, 0, 0]], "relaxed_in": "r²SCAN+rVV10", "starting_structure": "a calculated one from the Alexandria database"}, "ground_state": {"method": "r²SCAN+rVV10", "program": "our DFT code", "energy_above_hull_meV_per_atom": 8, "magnetic_order": "none"}, "notes_on_the_results": {"notes": ["Part of Lu 5d lies far down, among the s bands, which pull its lower mark down to −13.3 eV, and can pull its centre too, which comes out at −3.79 eV, so neither is given as a value.", "The highest energy at which Rb 4p holds most of the states is −8.64 eV, and the next band begins 5.35 eV above that.", "The remaining notes are on the crystal's structure and ground state.", "The crystal lies 8 meV per atom above another structure of this formula, one from our own calculations in space group I4/m."]}, "run_times": {"this_property": ["Our DFT code, r²SCAN+rVV10 single point with density of states (10 atoms, 4×4×4 k-mesh, 9×9×9 k-mesh for the density of states): 12 s on 16 vCPUs (Intel Xeon)."]}}